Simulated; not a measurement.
{"formula": "CrFe2As6", "space_group": "P2/m", "property": "magnetic ground state among collinear orders", "method": {"name": "r²SCAN", "program": "dft", "known_error": "On metals of V to Ni other than oxides and halides in our tests, it told rightly whether a magnet has a net moment or is an antiferromagnet in 82 of 96, made strong magnets' net moments 14% too large on average, and gave moments to 13 of 22 that have no magnetic order. Its competing phases and elements may have used any of our builds. Put on one zero, their energies agreed within 0.13 meV per atom in nine of ten, but about one magnetic run in fifty ended in another state."}, "notes": ["The moments are spins alone, and a site's is that within a sphere whose radius is about 0.4 of its atom's shortest bond.", "A label such as Fe1 counts that element's sites, in the structure's order.", "r²SCAN puts the magnetic metals Cr, Fe and Co too low in energy beside many of their compounds, so one that has been made can seem unstable, most of all where that element is among its competing phases.", "Plain r²SCAN's moments in the antiferromagnetic metals that we tested were about right where the measured ones are large, but 1 to 2 μB too high where those are about 2 μB or less. Plain r²SCAN also gives moments, small or large, to many metals that have no magnetic order."], "caution": "Some of these results are doubtful; see the notes after them.", "structure": {"cell": {"a": 5.324, "b": 2.953, "c": 18.356, "beta": 90.01}, "sites": [["Cr", "2m", 0.0001, 0, 0.6687], ["Fe", "1a", 0, 0, 0], ["Fe", "1h", 0.5, 0.5, 0.5], ["Fe", "2n", 0.4963, 0.5, 0.8377], ["As", "2m", 0.1799, 0, 0.1183], ["As", "2m", 0.1811, 0, 0.458], ["As", "2m", 0.18, 0, 0.7953], ["As", "2n", 0.3208, 0.5, 0.956], ["As", "2n", 0.3355, 0.5, 0.2834], ["As", "2n", 0.3368, 0.5, 0.6215]], "relaxed_in": "r²SCAN", "starting_structure": "a calculated one from the Materials Project"}, "values": {"magnetic_order": "antiferromagnetic", "kind_of_order_is_decided_in_this_method": true, "net_moment_μB_per_formula_unit": 0.0, "site_moments_μB": {"Cr": [2.48, -2.48], "Fe1": [0.96, -0.96], "Fe2": [0.85, -0.85], "Fe3": [0.93, -0.93], "As2": [0.05, -0.05], "As3": [0.04, -0.04]}, "list_of_orders": [{"order": "the ground state's order (spins opposed in all of the Cr–Cr pairs at 2.95 Å, half of the Fe1–Fe3 pairs at 4.25 Å, half of the Cr–Fe3 pairs at 4.33 Å, half of the Cr–Fe2 pairs at 4.34 Å, none of the Cr–Cr pairs at 5.32 Å, all of the Fe3–Fe3 pairs at 5.96 Å and all of the Fe2–Fe3 pairs at 6.20 Å)", "energy_meV_per_magnetic_atom": -77}, {"order": "spins opposed in all of the Cr–Cr pairs at 2.95 Å, half of the Fe1–Fe3 pairs at 4.25 Å, half of the Cr–Fe3 pairs at 4.33 Å, half of the Cr–Fe2 pairs at 4.34 Å, none of the Cr–Cr pairs at 5.32 Å, all of the Fe3–Fe3 pairs at 5.96 Å and none of the Fe2–Fe3 pairs at 6.20 Å", "energy_meV_per_magnetic_atom": -76}, {"order": "spins opposed in all of the Cr–Cr pairs at 2.95 Å, half of the Fe1–Fe3 pairs at 4.25 Å, half of the Cr–Fe3 pairs at 4.33 Å, half of the Cr–Fe2 pairs at 4.34 Å, none of the Cr–Cr pairs at 5.32 Å, none of the Fe3–Fe3 pairs at 5.96 Å and none of the Fe2–Fe3 pairs at 6.20 Å", "energy_meV_per_magnetic_atom": -71}, {"order": "parallel spins on Cr, Fe1 and Fe2 with Fe3 opposed", "energy_meV_per_magnetic_atom": 0}]}, "ground_state": {"method": "r²SCAN", "program": "dft", "energy_above_hull_meV_per_atom": 20}, "notes_on_the_results": {"notes": ["By their coarse meshes of k-points, the list's energies can be several meV off.", "Spins are opposed in all of the Cr–Cr pairs at 2.95 Å and in all of the Fe1–Fe1 pairs at 2.95 Å. The spins form alternating (011) layers, 1.0 Å apart.", "This is the lowest state found from 61 collinear starts. The list's distances and energies, per Cr or Fe atom, are from rougher runs with fewer k-points, on one structure close to the final one. With the two compared states relaxed and with the full k-points, this state lies 61 meV per Cr or Fe atom below the state whose large Cr spins are parallel. The list leaves out further states, from −69 up.", "In its magnetic order, a distortion shifts atoms by up to 0.01 Å, which is averaged out in the structure that is given."]}}